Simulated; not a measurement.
{"material": "amorphous SiO₂/largely crystalline HfO₂ with an oxide layer of 75% P and 25% Li", "family": "dipole layers between amorphous silica and largely crystalline hafnia", "design": {"dopant": "Li", "codopant": "P", "share": 75}, "added_cations_1e14_per_cm2": {"Li": 1.81, "P": 5.44}, "method": "Learned potentials made this structure. NEP89 quenched the two films, and PET-MAD relaxed them, and then, with every mass set to 25 u, melted the middle of the stack at 5000 K, held it at 3200 K for 4.5 ps, cooled it to 1400 K in 9 ps and then to 100 K, and relaxed it. r²SCAN at 500 eV (PAW, Γ point, dipole correction) then relaxed it for up to 12 steps, towards 0.12 eV/Å. Atoms tagged 0 stayed where the potentials put them, and those tagged 2 moved as one body. The undoped stacks' and crystalline oxides' values were calculated beforehand in the DFT code, with the same PAW files. A threshold shift is the vacuum step of a blank, which is the same stack with a layer of HfO₂, less this stack's. In trials with P alone, no chain of bonds joined the silica to the hafnia in 3 of 16 cells. The shift of such a cell is that of two separate faces with the oxide between them, and not of a bonded gate stack.", "check_against_measurements": "This method missed its check: for six elements, differences between mean shifts were 0.32 V off, where 0.25 was allowed and predicting no change gives 0.44. That supports a large change's direction, and not its size. The other quantities are unchecked. No measured shift was compared for Li. No measured shift was compared for P.", "limits": "There is no silicon channel, gate metal or fixed charge, and the layer was put at the interface by hand. The potentials have no explicit long-range electrostatics. PET-MAD's energies favour large dipoles more than r²SCAN's do, so it probably exaggerates differences between layers. The slab's free faces can set its gap. The melt's height is fixed by an assumed volume for each oxide, which the added thickness mostly repeats.", "note": "This is one small glass. Its step scatters from glass to glass by 0.6 to 1.2 V, depending on the layer, so only the mean of many is a prediction. A state's shares are as the DFT code divides it among the atoms, and another division would give other shares.", "zero_of_the_shifts": "The blank only adds HfO₂ to HfO₂, which should shift nothing, yet its vacuum step lies 0.26 ± 0.05 V from that of the stack with no layer, for an unknown cause. So the zero of these shifts is unsure by about that much, and those from the blank were mostly more negative than the measured ones.", "threshold_shift_of_all_cells_V": {"mean": -0.681, "standard_error": 0.123, "cells": 127, "mean_from_the_stack_with_no_layer": -0.417}, "r2SCAN": {"vacuum_step_hafnia_less_silica_eV": -0.8, "slab_gap_eV": 4.107, "highest_filled_state_shares": {"O": 0.95, "Si": 0.0, "Hf": 0.05, "P": 0.0, "Li": 0.0}, "lowest_empty_state_shares": {"O": 0.43, "Si": 0.0, "Hf": 0.57, "P": 0.0, "Li": 0.0}, "threshold_shift_V": -0.198, "largest_force_left_eV_per_angstrom": 0.058, "dopants": {"Li": {"effective_coordination_number": 3.11, "oxygen_bond_angstrom": 2.052, "share_of_its_oxygens_on_Si": 0.43, "share_of_its_oxygens_on_Hf": 0.43}, "P": {"effective_coordination_number": 3.91, "oxygen_bond_angstrom": 1.534, "share_of_its_oxygens_on_Si": 0.14, "share_of_its_oxygens_on_Hf": 0.68}}, "Si_O_Si_bridges": 45, "oxygens_on_one_Si": 6, "O_O_bonds": 0}, "structure_from_the_learned_potentials": {"cell_angstrom": [10.5, 10.5, 30.0], "elements": "O O Si Si Si Si O Si O O O Si O O O O O O O O Si Si Si Si O O O O O O O Si O O O O O O Si O Si O O O Si Si Si Si O O Si Si Si O O O Si O O O O O O Si Si Si O O O O O O Hf O O O Hf O Hf O O Hf Hf O Hf O O O O Hf O Hf Hf O O O O O O O O O O O O O O O O Hf O O Hf Hf O Hf O O O O Hf Hf Hf O Hf Hf Hf Hf O O O O O O Hf O O O O Hf Hf O O Hf O O P O O P O O O O P Li P Li P O O O O P O O O O", "tags": "010000111110011101010010010000100010011011011011111011111011000100110000112111222221222122211122112221212111111212222112121212211211222112112121111111111111111111111111", "positions_angstrom": [[1.488, 1.186, 7.123], [3.481, 1.332, 10.182], [5.208, 3.607, 6.467], [2.001, 6.512, 8.688], [0.108, 1.765, 7.817], [2.524, 10.424, 6.897], [6.453, 2.115, 12.812], [7.244, 0.757, 12.371], [1.52, 3.362, 10.34], [3.553, 3.063, 12.027], [8.35, 0.756, 13.532], [10.142, 4.735, 8.117], [2.964, 9.984, 8.416], [9.64, 9.059, 10.687], [4.664, 9.475, 10.361], [5.83, 7.468, 12.228], [0.076, 7.246, 5.323], [8.56, 7.846, 12.784], [6.92, 10.474, 6.335], [6.018, 10.122, 12.463], [5.449, 0.636, 6.669], [6.545, 5.991, 6.608], [3.993, 4.651, 11.874], [3.738, 6.014, 6.332], [5.057, 3.62, 8.083], [6.833, 3.87, 10.005], [7.717, 6.801, 5.853], [5.443, 2.107, 5.99], [2.614, 6.814, 5.499], [1.752, 9.341, 5.965], [2.31, 7.192, 10.09], [5.653, 4.68, 9.146], [9.348, 0.839, 7.308], [1.266, 7.563, 7.692], [7.104, 8.546, 10.566], [9.539, 5.99, 7.297], [3.376, 6.123, 7.917], [2.637, 8.158, 12.459], [8.251, 4.332, 10.644], [9.103, 8.836, 6.438], [5.781, 8.888, 11.406], [10.392, 1.632, 9.415], [10.342, 3.314, 7.337], [9.283, 3.194, 11.338], [5.746, 5.211, 14.515], [9.23, 7.217, 6.252], [2.495, 2.265, 11.085], [7.318, 6.768, 12.628], [4.592, 5.001, 10.372], [9.154, 4.685, 9.37], [0.156, 2.492, 10.77], [4.172, 0.146, 9.294], [1.977, 6.901, 11.631], [6.247, 3.807, 15.061], [7.883, 5.578, 11.636], [0.377, 6.969, 11.866], [9.952, 8.294, 12.093], [7.96, 9.428, 8.532], [1.13, 1.56, 11.754], [7.864, 0.525, 10.85], [6.523, 4.466, 6.041], [3.907, 4.44, 5.904], [3.986, 0.092, 6.15], [8.214, 9.601, 10.111], [1.427, 7.761, 6.075], [8.323, 10.082, 7.106], [4.921, 4.967, 13.13], [2.635, 5.522, 12.075], [5.176, 6.732, 6.142], [1.083, 5.178, 8.728], [6.45, 5.825, 8.259], [5.37, 0.556, 8.289], [7.531, 1.731, 20.542], [5.956, 5.496, 21.038], [7.513, 4.213, 22.854], [0.459, 9.316, 12.948], [5.614, 9.205, 18.866], [9.491, 5.359, 20.975], [7.514, 7.994, 24.233], [0.518, 6.747, 22.652], [4.013, 4.218, 22.864], [5.764, 5.329, 23.138], [4.012, 7.996, 24.239], [5.65, 8.037, 20.406], [5.764, 0.085, 23.146], [0.514, 4.218, 22.864], [9.263, 1.448, 24.626], [2.542, 1.388, 17.67], [2.262, 1.452, 24.633], [4.013, 2.748, 24.257], [5.764, 1.45, 24.624], [0.528, 6.762, 20.54], [9.445, 9.457, 19.574], [0.748, 3.713, 18.89], [2.264, 9.145, 24.67], [2.263, 3.897, 24.677], [1.013, 8.737, 19.904], [7.554, 3.183, 19.005], [9.26, 3.893, 24.675], [0.516, 9.472, 22.854], [4.006, 1.499, 22.67], [10.491, 0.22, 18.414], [2.262, 6.702, 24.617], [7.57, 5.73, 19.081], [7.512, 1.495, 22.668], [4.8, 2.152, 16.861], [0.797, 4.084, 15.534], [0.143, 6.137, 18.702], [7.643, 8.876, 18.941], [7.326, 7.08, 20.559], [8.932, 0.225, 20.944], [4.001, 6.748, 22.653], [9.207, 4.424, 19.123], [0.515, 7.995, 24.238], [5.766, 9.141, 24.665], [2.264, 0.091, 23.151], [7.514, 9.468, 22.847], [9.257, 7.848, 20.774], [3.859, 10.234, 19.452], [4.012, 9.472, 22.854], [1.893, 10.2, 18.733], [0.513, 2.748, 24.258], [4.27, 1.437, 20.562], [9.265, 6.698, 24.606], [0.924, 3.138, 20.79], [9.263, 5.328, 23.138], [2.263, 5.335, 23.142], [5.975, 4.364, 19.46], [5.922, 0.295, 21.02], [5.766, 3.894, 24.676], [5.131, 5.146, 17.844], [2.174, 1.508, 20.592], [5.762, 6.701, 24.604], [0.515, 1.5, 22.671], [7.513, 2.746, 24.254], [5.794, 2.813, 20.837], [9.442, 2.81, 20.566], [9.262, 9.138, 24.663], [1.815, 5.104, 21.001], [7.646, 2.427, 14.551], [9.265, 0.085, 23.147], [4.047, 2.919, 19.054], [7.512, 6.741, 22.65], [1.269, 5.179, 17.249], [1.95, 8.941, 17.195], [9.465, 4.484, 17.002], [5.878, 0.988, 17.103], [2.886, 3.776, 16.987], [0.779, 6.912, 16.15], [1.976, 9.258, 13.369], [4.806, 6.077, 15.592], [6.996, 1.335, 16.158], [6.32, 0.925, 18.604], [6.985, 6.177, 14.089], [3.465, 2.576, 17.642], [9.982, 0.499, 16.512], [1.016, 8.41, 16.07], [4.532, 1.107, 12.992], [9.828, 3.696, 15.697], [9.503, 2.198, 15.857], [5.072, 7.643, 17.605], [10.308, 9.257, 15.908], [5.253, 10.144, 16.875], [4.496, 6.323, 17.116], [8.942, 4.049, 14.488], [2.775, 10.497, 13.305], [1.997, 8.587, 14.782], [2.994, 6.306, 17.363]]}, "structure_after_r2SCAN": {"cell_angstrom": [10.5, 10.5, 30.0], "elements": "O O Si Si Si Si O Si O O O Si O O O O O O O O Si Si Si Si O O O O O O O Si O O O O O O Si O Si O O O Si Si Si Si O O Si Si Si O O O Si O O O O O O Si Si Si O O O O O O Hf O O O Hf O Hf O O Hf Hf O Hf O O O O Hf O Hf Hf O O O O O O O O O O O O O O O O Hf O O Hf Hf O Hf O O O O Hf Hf Hf O Hf Hf Hf Hf O O O O O O Hf O O O O Hf Hf O O Hf O O P O O P O O O O P Li P Li P O O O O P O O O O", "tags": "010000111110011101010010010000100010011011011011111011111011000100110000112111222221222122211122112221212111111212222112121212211211222112112121111111111111111111111111", "positions_angstrom": [[1.488, 1.186, 7.123], [3.478, 1.328, 10.176], [5.208, 3.607, 6.467], [2.001, 6.512, 8.688], [0.108, 1.765, 7.817], [2.524, 10.424, 6.897], [6.504, 2.034, 12.809], [7.258, 0.693, 12.298], [1.516, 3.366, 10.353], [3.555, 3.068, 12.012], [8.458, 0.64, 13.352], [10.142, 4.735, 8.117], [2.964, 9.984, 8.416], [9.656, 9.062, 10.706], [4.694, 9.459, 10.334], [5.865, 7.425, 12.222], [0.076, 7.246, 5.323], [8.601, 7.827, 12.786], [6.92, 10.474, 6.335], [6.041, 10.061, 12.441], [5.449, 0.636, 6.669], [6.545, 5.991, 6.608], [4.043, 4.636, 11.878], [3.738, 6.014, 6.332], [5.057, 3.62, 8.083], [6.834, 3.863, 9.996], [7.717, 6.801, 5.853], [5.443, 2.107, 5.99], [2.614, 6.814, 5.499], [1.752, 9.341, 5.965], [2.343, 7.166, 10.083], [5.653, 4.68, 9.146], [9.348, 0.839, 7.308], [1.266, 7.563, 7.692], [7.133, 8.489, 10.554], [9.539, 5.99, 7.297], [3.376, 6.123, 7.917], [2.695, 8.232, 12.34], [8.257, 4.313, 10.635], [9.103, 8.836, 6.438], [5.798, 8.836, 11.38], [10.403, 1.628, 9.412], [10.342, 3.314, 7.337], [9.278, 3.165, 11.322], [5.895, 5.058, 14.464], [9.23, 7.217, 6.252], [2.499, 2.263, 11.088], [7.364, 6.745, 12.62], [4.596, 5.006, 10.363], [9.158, 4.671, 9.363], [0.163, 2.476, 10.774], [4.172, 0.146, 9.294], [2.033, 6.909, 11.631], [6.484, 3.682, 15.001], [7.924, 5.574, 11.607], [0.434, 6.978, 11.874], [9.993, 8.294, 12.109], [7.96, 9.428, 8.532], [1.139, 1.544, 11.748], [7.807, 0.501, 10.754], [6.523, 4.466, 6.041], [3.907, 4.44, 5.904], [3.986, 0.092, 6.15], [8.225, 9.566, 10.102], [1.427, 7.761, 6.075], [8.323, 10.082, 7.106], [5.064, 4.843, 13.079], [2.735, 5.571, 12.135], [5.176, 6.732, 6.142], [1.083, 5.178, 8.728], [6.45, 5.825, 8.259], [5.37, 0.556, 8.289], [7.897, 1.305, 20.342], [6.305, 5.05, 20.823], [7.864, 3.739, 22.639], [0.51, 9.302, 12.973], [5.954, 8.856, 18.764], [9.859, 4.911, 20.77], [7.864, 7.52, 24.018], [0.869, 6.273, 22.437], [4.364, 3.744, 22.649], [6.115, 4.855, 22.922], [4.362, 7.522, 24.024], [6.02, 7.636, 20.26], [6.114, -0.389, 22.931], [0.864, 3.744, 22.648], [9.614, 0.974, 24.411], [2.822, 1.01, 17.472], [2.613, 0.978, 24.418], [4.364, 2.274, 24.042], [6.114, 0.976, 24.408], [0.888, 6.348, 20.337], [9.778, 9.011, 19.352], [1.057, 3.298, 18.682], [2.614, 8.671, 24.455], [2.614, 3.423, 24.461], [1.358, 8.336, 19.742], [7.91, 2.755, 18.791], [9.61, 3.419, 24.46], [0.867, 8.998, 22.638], [4.356, 1.025, 22.455], [10.808, -0.102, 18.313], [2.613, 6.228, 24.402], [7.907, 5.307, 18.873], [7.863, 1.021, 22.453], [5.054, 1.719, 16.606], [1.1, 3.751, 15.286], [0.463, 5.739, 18.514], [7.97, 8.514, 18.715], [7.663, 6.638, 20.365], [9.26, -0.237, 20.732], [4.352, 6.274, 22.438], [9.537, 4.011, 18.927], [0.866, 7.521, 24.023], [6.116, 8.667, 24.45], [2.614, -0.383, 22.936], [7.864, 8.994, 22.632], [9.598, 7.401, 20.55], [4.178, 9.844, 19.279], [4.362, 8.998, 22.638], [2.198, 9.87, 18.641], [0.864, 2.274, 24.043], [4.626, 1.039, 20.352], [9.615, 6.224, 24.39], [1.245, 2.718, 20.58], [9.614, 4.854, 22.922], [2.614, 4.861, 22.927], [6.32, 3.93, 19.243], [6.265, -0.152, 20.78], [6.117, 3.42, 24.461], [5.447, 4.799, 17.688], [2.511, 1.094, 20.354], [6.112, 6.227, 24.389], [0.866, 1.026, 22.456], [7.864, 2.272, 24.039], [6.156, 2.386, 20.633], [9.768, 2.379, 20.39], [9.613, 8.664, 24.448], [2.168, 4.651, 20.789], [7.834, 2.268, 14.466], [9.616, -0.389, 22.931], [4.382, 2.514, 18.822], [7.862, 6.267, 22.434], [1.574, 4.797, 17.06], [2.249, 8.595, 17.095], [9.817, 4.173, 16.806], [6.166, 0.596, 16.903], [3.196, 3.395, 16.764], [1.188, 6.566, 15.96], [2.041, 9.244, 13.343], [4.887, 5.831, 15.535], [7.29, 1.036, 16.001], [6.56, 0.59, 18.415], [7.076, 6.103, 14.067], [3.759, 2.185, 17.423], [10.222, 0.184, 16.423], [1.279, 8.082, 16.009], [4.572, 1.005, 13.108], [10.134, 3.397, 15.486], [9.764, 1.916, 15.657], [5.302, 7.301, 17.565], [10.49, 8.825, 15.984], [5.63, 9.722, 16.668], [4.718, 5.992, 17.09], [9.204, 3.816, 14.333], [2.805, 10.506, 13.338], [2.141, 8.462, 14.681], [3.244, 5.917, 17.471]]}, "run_times": ["melt and quench of 2 cells with the learned potential PET-MAD, 64 runs (168 atoms): 2,181 to 4,657 s each on 4 vCPUs (AMD EPYC, Intel Xeon).", "r²SCAN relaxation, 128 runs (168 atoms): 106 to 568 s each on 16 vCPUs (AMD EPYC, Intel Xeon).", "HSE06 single point, 4 runs (168 atoms): 390 to 736 s each on 16 vCPUs (AMD EPYC, Intel Xeon)."]}